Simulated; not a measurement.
{"series": "H₂O splitting across the bonds of hydrogenated amorphous silicon carbonitride (SiCN:H) with 21% H", "what_changes": "the bond", "about": "These values are gathered from the members' own records, and the series may have further members that aren't given here. A pair of members is compared in the methods that have both. The methods disagree on it if two put it in opposite orders, each by more than any stated margin, and it's otherwise too close to tell if one is within that margin. Signs are counted likewise. A percentage is null where the mean size is within the margin. Agreement between methods doesn't show that they're right.", "quantities": [{"quantity": "the lowest top over the free gas, in eV", "methods_and_checks": ["Plane-wave PAW DFT in VASP 6.6.1, at Γ, in periodic amorphous cells with no surface, which a learned potential quenched or annealed and DFT relaxed. The learned potential PET-MAD searched the bonds, and r²SCAN+rVV10 repeated a few. The other methods are single points at its structures. A molecule H–Y splits across a bond M–X, to give M–Y and X–H. It reacts, with no second one to help it, and energies have no zero-point term. A top is a path's highest saddle, and its barrier counts from the lowest minimum found before it, inside the film. A lowest value is among the few bonds that DFT repeated, and a typical one is a mean over about three near the potential's median. Energies over the free gas include the strain of making room in a cell of fixed volume, which a surface would spare, and which can outweigh the bonds' own energies in a dense film or for a large molecule. At a metal, Y usually ends among several cations, of which M is only one and needn't be the nearest, so a film's different bonds can give much the same products. In a silicate X may have no second Si, so that the reaction there cuts no bridge between two Si. These reactions missed our thin check against measurements: the lowest energies of reaction were about 1.1 eV (530%) too low, the measured ones lay between our lowest and typical ones, and one of three orders was wrong. In small molecules all four functionals put such tops about 0.2 eV (15%) under CCSD(T)'s, so their agreement doesn't bound the error. A typical value is also unsure by about 0.2 eV (11 to 27%), from the choice of bonds. In films with a metal, a harder search moved values by up to 0.4 eV (about half their size), and a large molecule's typical ones by far more."], "members": [{"member": "Si–C", "r²SCAN+rVV10": 0.12, "r²SCAN": 0.35, "rev-vdW-DF2": 0.27, "PBE0-D3(BJ)": 0.06}, {"member": "Si–H", "r²SCAN+rVV10": 0.75, "r²SCAN": 0.98, "rev-vdW-DF2": 0.8, "PBE0-D3(BJ)": 0.87}, {"member": "Si–N", "r²SCAN+rVV10": -0.02, "r²SCAN": 0.21, "rev-vdW-DF2": 0.15, "PBE0-D3(BJ)": 0.0}], "agreement": {"margin": 0.1, "all methods": {"on_each_member's_sign": {"agree": 1, "disagree": 0, "too_close_to_tell": 2}, "on_each_pair's_order": {"agree": 2, "disagree": 0, "too_close_to_tell": 1}}, "r²SCAN against r²SCAN+rVV10": {"on_each_member's_sign": {"agree": 2, "disagree": 0, "too_close_to_tell": 1}, "on_each_pair's_order": {"agree": 3, "disagree": 0}, "mean_difference": 0.23, "mean_absolute_difference_as_percent_of_the_mean_size": 77.5, "mean_absolute_difference_in_changes_between_members_as_percent_of_their_mean_size": 0.0}, "rev-vdW-DF2 against r²SCAN+rVV10": {"on_each_member's_sign": {"agree": 2, "disagree": 0, "too_close_to_tell": 1}, "on_each_pair's_order": {"agree": 3, "disagree": 0}, "mean_difference": 0.123, "mean_absolute_difference_as_percent_of_the_mean_size": 41.6, "mean_absolute_difference_in_changes_between_members_as_percent_of_their_mean_size": 15.6}, "PBE0-D3(BJ) against r²SCAN+rVV10": {"on_each_member's_sign": {"agree": 1, "disagree": 0, "too_close_to_tell": 2}, "on_each_pair's_order": {"agree": 2, "disagree": 0, "too_close_to_tell": 1}, "mean_difference": 0.0267, "mean_absolute_difference_as_percent_of_the_mean_size": 22.5, "mean_absolute_difference_in_changes_between_members_as_percent_of_their_mean_size": 23.4}}}, {"quantity": "the barrier at the bond with the lowest top, in eV", "methods_and_checks": ["Plane-wave PAW DFT in VASP 6.6.1, at Γ, in periodic amorphous cells with no surface, which a learned potential quenched or annealed and DFT relaxed. The learned potential PET-MAD searched the bonds, and r²SCAN+rVV10 repeated a few. The other methods are single points at its structures. A molecule H–Y splits across a bond M–X, to give M–Y and X–H. It reacts, with no second one to help it, and energies have no zero-point term. A top is a path's highest saddle, and its barrier counts from the lowest minimum found before it, inside the film. A lowest value is among the few bonds that DFT repeated, and a typical one is a mean over about three near the potential's median. Energies over the free gas include the strain of making room in a cell of fixed volume, which a surface would spare, and which can outweigh the bonds' own energies in a dense film or for a large molecule. At a metal, Y usually ends among several cations, of which M is only one and needn't be the nearest, so a film's different bonds can give much the same products. In a silicate X may have no second Si, so that the reaction there cuts no bridge between two Si. These reactions missed our thin check against measurements: the lowest energies of reaction were about 1.1 eV (530%) too low, the measured ones lay between our lowest and typical ones, and one of three orders was wrong. In small molecules all four functionals put such tops about 0.2 eV (15%) under CCSD(T)'s, so their agreement doesn't bound the error. A typical value is also unsure by about 0.2 eV (11 to 27%), from the choice of bonds. In films with a metal, a harder search moved values by up to 0.4 eV (about half their size), and a large molecule's typical ones by far more."], "members": [{"member": "Si–C", "r²SCAN+rVV10": 0.69, "r²SCAN": 0.66, "rev-vdW-DF2": 0.76, "PBE0-D3(BJ)": 0.58}, {"member": "Si–H", "r²SCAN+rVV10": 1.45, "r²SCAN": 1.47, "rev-vdW-DF2": 1.45, "PBE0-D3(BJ)": 1.53}, {"member": "Si–N", "r²SCAN+rVV10": 0.45, "r²SCAN": 0.45, "rev-vdW-DF2": 0.54, "PBE0-D3(BJ)": 0.44}], "agreement": {"margin": 0.1, "all methods": {"on_each_member's_sign": {"agree": 3, "disagree": 0}, "on_each_pair's_order": {"agree": 3, "disagree": 0}}, "r²SCAN against r²SCAN+rVV10": {"on_each_member's_sign": {"agree": 3, "disagree": 0}, "on_each_pair's_order": {"agree": 3, "disagree": 0}, "mean_difference": -0.00333, "mean_absolute_difference_as_percent_of_the_mean_size": 1.9, "mean_absolute_difference_in_changes_between_members_as_percent_of_their_mean_size": 5.0}, "rev-vdW-DF2 against r²SCAN+rVV10": {"on_each_member's_sign": {"agree": 3, "disagree": 0}, "on_each_pair's_order": {"agree": 3, "disagree": 0}, "mean_difference": 0.0533, "mean_absolute_difference_as_percent_of_the_mean_size": 6.2, "mean_absolute_difference_in_changes_between_members_as_percent_of_their_mean_size": 9.0}, "PBE0-D3(BJ) against r²SCAN+rVV10": {"on_each_member's_sign": {"agree": 3, "disagree": 0}, "on_each_pair's_order": {"agree": 3, "disagree": 0}, "mean_difference": -0.0133, "mean_absolute_difference_as_percent_of_the_mean_size": 7.7, "mean_absolute_difference_in_changes_between_members_as_percent_of_their_mean_size": 19.0}}}, {"quantity": "the lowest energy of reaction, in eV", "methods_and_checks": ["Plane-wave PAW DFT in VASP 6.6.1, at Γ, in periodic amorphous cells with no surface, which a learned potential quenched or annealed and DFT relaxed. The learned potential PET-MAD searched the bonds, and r²SCAN+rVV10 repeated a few. The other methods are single points at its structures. A molecule H–Y splits across a bond M–X, to give M–Y and X–H. It reacts, with no second one to help it, and energies have no zero-point term. A top is a path's highest saddle, and its barrier counts from the lowest minimum found before it, inside the film. A lowest value is among the few bonds that DFT repeated, and a typical one is a mean over about three near the potential's median. Energies over the free gas include the strain of making room in a cell of fixed volume, which a surface would spare, and which can outweigh the bonds' own energies in a dense film or for a large molecule. At a metal, Y usually ends among several cations, of which M is only one and needn't be the nearest, so a film's different bonds can give much the same products. In a silicate X may have no second Si, so that the reaction there cuts no bridge between two Si. These reactions missed our thin check against measurements: the lowest energies of reaction were about 1.1 eV (530%) too low, the measured ones lay between our lowest and typical ones, and one of three orders was wrong. In small molecules all four functionals put such tops about 0.2 eV (15%) under CCSD(T)'s, so their agreement doesn't bound the error. A typical value is also unsure by about 0.2 eV (11 to 27%), from the choice of bonds. In films with a metal, a harder search moved values by up to 0.4 eV (about half their size), and a large molecule's typical ones by far more."], "members": [{"member": "Si–C", "r²SCAN+rVV10": -1.85, "r²SCAN": -1.61, "rev-vdW-DF2": -1.62, "PBE0-D3(BJ)": -1.75}, {"member": "Si–H", "r²SCAN+rVV10": -1.37, "r²SCAN": -1.26, "rev-vdW-DF2": -1.28, "PBE0-D3(BJ)": -1.21}, {"member": "Si–N", "r²SCAN+rVV10": -1.79, "r²SCAN": -1.57, "rev-vdW-DF2": -1.59, "PBE0-D3(BJ)": -1.73}], "agreement": {"margin": 0.1, "all methods": {"on_each_member's_sign": {"agree": 3, "disagree": 0}, "on_each_pair's_order": {"agree": 2, "disagree": 0, "too_close_to_tell": 1}}, "r²SCAN against r²SCAN+rVV10": {"on_each_member's_sign": {"agree": 3, "disagree": 0}, "on_each_pair's_order": {"agree": 2, "disagree": 0, "too_close_to_tell": 1}, "mean_difference": 0.19, "mean_absolute_difference_as_percent_of_the_mean_size": 11.4, "mean_absolute_difference_in_changes_between_members_as_percent_of_their_mean_size": 27.1}, "rev-vdW-DF2 against r²SCAN+rVV10": {"on_each_member's_sign": {"agree": 3, "disagree": 0}, "on_each_pair's_order": {"agree": 2, "disagree": 0, "too_close_to_tell": 1}, "mean_difference": 0.173, "mean_absolute_difference_as_percent_of_the_mean_size": 10.4, "mean_absolute_difference_in_changes_between_members_as_percent_of_their_mean_size": 29.2}, "PBE0-D3(BJ) against r²SCAN+rVV10": {"on_each_member's_sign": {"agree": 3, "disagree": 0}, "on_each_pair's_order": {"agree": 2, "disagree": 0, "too_close_to_tell": 1}, "mean_difference": 0.107, "mean_absolute_difference_as_percent_of_the_mean_size": 6.4, "mean_absolute_difference_in_changes_between_members_as_percent_of_their_mean_size": 20.8}}}, {"quantity": "a typical top over the free gas, in eV", "methods_and_checks": ["Plane-wave PAW DFT in VASP 6.6.1, at Γ, in periodic amorphous cells with no surface, which a learned potential quenched or annealed and DFT relaxed. The learned potential PET-MAD searched the bonds, and r²SCAN+rVV10 repeated a few. The other methods are single points at its structures. A molecule H–Y splits across a bond M–X, to give M–Y and X–H. It reacts, with no second one to help it, and energies have no zero-point term. A top is a path's highest saddle, and its barrier counts from the lowest minimum found before it, inside the film. A lowest value is among the few bonds that DFT repeated, and a typical one is a mean over about three near the potential's median. Energies over the free gas include the strain of making room in a cell of fixed volume, which a surface would spare, and which can outweigh the bonds' own energies in a dense film or for a large molecule. At a metal, Y usually ends among several cations, of which M is only one and needn't be the nearest, so a film's different bonds can give much the same products. In a silicate X may have no second Si, so that the reaction there cuts no bridge between two Si. These reactions missed our thin check against measurements: the lowest energies of reaction were about 1.1 eV (530%) too low, the measured ones lay between our lowest and typical ones, and one of three orders was wrong. In small molecules all four functionals put such tops about 0.2 eV (15%) under CCSD(T)'s, so their agreement doesn't bound the error. A typical value is also unsure by about 0.2 eV (11 to 27%), from the choice of bonds. In films with a metal, a harder search moved values by up to 0.4 eV (about half their size), and a large molecule's typical ones by far more."], "members": [{"member": "Si–C", "note": "It's over 3 bonds. The potential found a path of this reaction's own at only 9 of 24 random bonds.", "r²SCAN+rVV10": 1.6, "r²SCAN": 1.83, "rev-vdW-DF2": 1.7, "PBE0-D3(BJ)": 1.57}, {"member": "Si–H", "note": "It's over 3 bonds. The potential found a path of this reaction's own at only 19 of 30 random bonds.", "r²SCAN+rVV10": 1.4, "r²SCAN": 1.64, "rev-vdW-DF2": 1.46, "PBE0-D3(BJ)": 1.52}, {"member": "Si–N", "note": "It's over 3 bonds. The potential found a path of this reaction's own at only 15 of 24 random bonds. M and X stay bonded at 1 of them. A doubt at one of them: The path's own end is only 0.09 eV under its top, so the way on to the products' lowest form may pass higher.", "r²SCAN+rVV10": 1.59, "r²SCAN": 1.83, "rev-vdW-DF2": 1.61, "PBE0-D3(BJ)": 1.59}], "agreement": {"margin": 0.1, "all methods": {"on_each_member's_sign": {"agree": 3, "disagree": 0}, "on_each_pair's_order": {"agree": 0, "disagree": 0, "too_close_to_tell": 3}}, "r²SCAN against r²SCAN+rVV10": {"on_each_member's_sign": {"agree": 3, "disagree": 0}, "on_each_pair's_order": {"agree": 2, "disagree": 0, "too_close_to_tell": 1}, "mean_difference": 0.237, "mean_absolute_difference_as_percent_of_the_mean_size": 15.5, "mean_absolute_difference_in_changes_between_members_as_percent_of_their_mean_size": 5.0}, "rev-vdW-DF2 against r²SCAN+rVV10": {"on_each_member's_sign": {"agree": 3, "disagree": 0}, "on_each_pair's_order": {"agree": 2, "disagree": 0, "too_close_to_tell": 1}, "mean_difference": 0.06, "mean_absolute_difference_as_percent_of_the_mean_size": 3.9, "mean_absolute_difference_in_changes_between_members_as_percent_of_their_mean_size": 40.0}, "PBE0-D3(BJ) against r²SCAN+rVV10": {"on_each_member's_sign": {"agree": 3, "disagree": 0}, "on_each_pair's_order": {"agree": 0, "disagree": 0, "too_close_to_tell": 3}, "mean_difference": 0.03, "mean_absolute_difference_as_percent_of_the_mean_size": 3.3, "mean_absolute_difference_in_changes_between_members_as_percent_of_their_mean_size": 75.0}}}, {"quantity": "a typical barrier, in eV", "methods_and_checks": ["Plane-wave PAW DFT in VASP 6.6.1, at Γ, in periodic amorphous cells with no surface, which a learned potential quenched or annealed and DFT relaxed. The learned potential PET-MAD searched the bonds, and r²SCAN+rVV10 repeated a few. The other methods are single points at its structures. A molecule H–Y splits across a bond M–X, to give M–Y and X–H. It reacts, with no second one to help it, and energies have no zero-point term. A top is a path's highest saddle, and its barrier counts from the lowest minimum found before it, inside the film. A lowest value is among the few bonds that DFT repeated, and a typical one is a mean over about three near the potential's median. Energies over the free gas include the strain of making room in a cell of fixed volume, which a surface would spare, and which can outweigh the bonds' own energies in a dense film or for a large molecule. At a metal, Y usually ends among several cations, of which M is only one and needn't be the nearest, so a film's different bonds can give much the same products. In a silicate X may have no second Si, so that the reaction there cuts no bridge between two Si. These reactions missed our thin check against measurements: the lowest energies of reaction were about 1.1 eV (530%) too low, the measured ones lay between our lowest and typical ones, and one of three orders was wrong. In small molecules all four functionals put such tops about 0.2 eV (15%) under CCSD(T)'s, so their agreement doesn't bound the error. A typical value is also unsure by about 0.2 eV (11 to 27%), from the choice of bonds. In films with a metal, a harder search moved values by up to 0.4 eV (about half their size), and a large molecule's typical ones by far more."], "members": [{"member": "Si–C", "note": "It's over 3 bonds. The potential found a path of this reaction's own at only 9 of 24 random bonds.", "r²SCAN+rVV10": 1.5, "r²SCAN": 1.49, "rev-vdW-DF2": 1.52, "PBE0-D3(BJ)": 1.47}, {"member": "Si–H", "note": "It's over 3 bonds. The potential found a path of this reaction's own at only 19 of 30 random bonds.", "r²SCAN+rVV10": 1.83, "r²SCAN": 1.86, "rev-vdW-DF2": 1.77, "PBE0-D3(BJ)": 1.94}, {"member": "Si–N", "note": "It's over 3 bonds. The potential found a path of this reaction's own at only 15 of 24 random bonds. M and X stay bonded at 1 of them. A doubt at one of them: The path's own end is only 0.09 eV under its top, so the way on to the products' lowest form may pass higher.", "r²SCAN+rVV10": 1.79, "r²SCAN": 1.81, "rev-vdW-DF2": 1.69, "PBE0-D3(BJ)": 1.8}], "agreement": {"margin": 0.1, "all methods": {"on_each_member's_sign": {"agree": 3, "disagree": 0}, "on_each_pair's_order": {"agree": 2, "disagree": 0, "too_close_to_tell": 1}}, "r²SCAN against r²SCAN+rVV10": {"on_each_member's_sign": {"agree": 3, "disagree": 0}, "on_each_pair's_order": {"agree": 2, "disagree": 0, "too_close_to_tell": 1}, "mean_difference": 0.0133, "mean_absolute_difference_as_percent_of_the_mean_size": 1.2, "mean_absolute_difference_in_changes_between_members_as_percent_of_their_mean_size": 12.1}, "rev-vdW-DF2 against r²SCAN+rVV10": {"on_each_member's_sign": {"agree": 3, "disagree": 0}, "on_each_pair's_order": {"agree": 2, "disagree": 0, "too_close_to_tell": 1}, "mean_difference": -0.0467, "mean_absolute_difference_as_percent_of_the_mean_size": 3.5, "mean_absolute_difference_in_changes_between_members_as_percent_of_their_mean_size": 36.4}, "PBE0-D3(BJ) against r²SCAN+rVV10": {"on_each_member's_sign": {"agree": 3, "disagree": 0}, "on_each_pair's_order": {"agree": 2, "disagree": 0, "too_close_to_tell": 1}, "mean_difference": 0.03, "mean_absolute_difference_as_percent_of_the_mean_size": 2.9, "mean_absolute_difference_in_changes_between_members_as_percent_of_their_mean_size": 42.4}}}, {"quantity": "a typical energy of reaction, in eV", "methods_and_checks": ["Plane-wave PAW DFT in VASP 6.6.1, at Γ, in periodic amorphous cells with no surface, which a learned potential quenched or annealed and DFT relaxed. The learned potential PET-MAD searched the bonds, and r²SCAN+rVV10 repeated a few. The other methods are single points at its structures. A molecule H–Y splits across a bond M–X, to give M–Y and X–H. It reacts, with no second one to help it, and energies have no zero-point term. A top is a path's highest saddle, and its barrier counts from the lowest minimum found before it, inside the film. A lowest value is among the few bonds that DFT repeated, and a typical one is a mean over about three near the potential's median. Energies over the free gas include the strain of making room in a cell of fixed volume, which a surface would spare, and which can outweigh the bonds' own energies in a dense film or for a large molecule. At a metal, Y usually ends among several cations, of which M is only one and needn't be the nearest, so a film's different bonds can give much the same products. In a silicate X may have no second Si, so that the reaction there cuts no bridge between two Si. These reactions missed our thin check against measurements: the lowest energies of reaction were about 1.1 eV (530%) too low, the measured ones lay between our lowest and typical ones, and one of three orders was wrong. In small molecules all four functionals put such tops about 0.2 eV (15%) under CCSD(T)'s, so their agreement doesn't bound the error. A typical value is also unsure by about 0.2 eV (11 to 27%), from the choice of bonds. In films with a metal, a harder search moved values by up to 0.4 eV (about half their size), and a large molecule's typical ones by far more."], "members": [{"member": "Si–C", "note": "It's over 3 bonds. The potential found a path of this reaction's own at only 9 of 24 random bonds.", "r²SCAN+rVV10": -0.8, "r²SCAN": -0.61, "rev-vdW-DF2": -0.51, "PBE0-D3(BJ)": -0.88}, {"member": "Si–H", "note": "It's over 3 bonds. The potential found a path of this reaction's own at only 19 of 30 random bonds.", "r²SCAN+rVV10": -0.89, "r²SCAN": -0.77, "rev-vdW-DF2": -0.78, "PBE0-D3(BJ)": -0.74}, {"member": "Si–N", "note": "It's over 3 bonds. The potential found a path of this reaction's own at only 15 of 24 random bonds. M and X stay bonded at 1 of them.", "r²SCAN+rVV10": 0.95, "r²SCAN": 1.18, "rev-vdW-DF2": 1.09, "PBE0-D3(BJ)": 0.89}], "agreement": {"margin": 0.1, "all methods": {"on_each_member's_sign": {"agree": 3, "disagree": 0}, "on_each_pair's_order": {"agree": 2, "disagree": 1}}, "r²SCAN against r²SCAN+rVV10": {"on_each_member's_sign": {"agree": 3, "disagree": 0}, "on_each_pair's_order": {"agree": 2, "disagree": 0, "too_close_to_tell": 1}, "mean_difference": 0.18, "mean_absolute_difference_as_percent_of_the_mean_size": 20.5, "mean_absolute_difference_in_changes_between_members_as_percent_of_their_mean_size": 6.0}, "rev-vdW-DF2 against r²SCAN+rVV10": {"on_each_member's_sign": {"agree": 3, "disagree": 0}, "on_each_pair's_order": {"agree": 2, "disagree": 0, "too_close_to_tell": 1}, "mean_difference": 0.18, "mean_absolute_difference_as_percent_of_the_mean_size": 20.5, "mean_absolute_difference_in_changes_between_members_as_percent_of_their_mean_size": 9.8}, "PBE0-D3(BJ) against r²SCAN+rVV10": {"on_each_member's_sign": {"agree": 3, "disagree": 0}, "on_each_pair's_order": {"agree": 2, "disagree": 0, "too_close_to_tell": 1}, "mean_difference": 0.00333, "mean_absolute_difference_as_percent_of_the_mean_size": 11.0, "mean_absolute_difference_in_changes_between_members_as_percent_of_their_mean_size": 12.5}}}]}